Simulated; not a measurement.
{"formula": "V6O5F19", "space_group": "Cm", "property": "infrared spectrum", "method": {"name": "r²SCAN+U+rVV10 (U = 1 eV on V), from the harmonic vibrations at Γ and the Born charges, with those charges from Berry phases, and with the electronic permittivity in HSE06", "program": "dft", "known_error": "In our tests of r²SCAN on 200 measured infrared and Raman lines of 41 crystals, half of the frequencies were within 1.6% and nine in ten within 7%, soft ones worst, but no intensity was compared with a measurement; none of those tests was on a magnet."}, "notes": ["In our tests HSE06's electronic permittivity was 5% below the measured one in MnO, and 7 to 25% below PBEsol+U's in four oxides.", "By symmetry, the optical modes are 46A′ + 41A″, seen in both Raman and infrared spectra.", "Only a few kinds of bond are examined in naming a mode's motion, so it may also stretch others.", "The magnetic order has less symmetry than the atoms, and the modes are averaged over its domains, so any splitting that it causes is left out.", "The lines are at their harmonic, transverse frequencies. Stability away from Γ wasn't calculated. Intensities are areas, averaged over directions and for a mole of the formula as it's written. A relative one has the largest as 100. Brackets give the direction of the field that is absorbed. Only the main shares of the kinetic energy are given.", "The remaining notes are on the crystal's structure and ground state.", "In our tests on five chlorides and bromides, the gap in r²SCAN with a U was up to 1.5 eV too narrow. We have tested no fluoride, whose gap may be several eV too narrow.", "r²SCAN+U+rVV10 can choose the wrong magnetic order, or give one to a crystal that really has none.", "A U can give moments to a compound with one d electron that really has none, as it does the metal SrVO₃, and VO₂, whose ions really pair."], "values": {"infrared_active_lines": 87, "strongest_line_cm-1": 728, "its_intensity_km_per_mol": 4061, "total_intensity_km_per_mol": 17280, "highest_polar_longitudinal_frequency_cm-1": 1086, "lines": [{"frequency_cm-1": 41, "symmetry": "A′ (⊥ b)", "relative_intensity": 6, "raman_active": true, "kinetic_energy": "V 68%, F 24%"}, {"frequency_cm-1": 54, "symmetry": "A′ (⊥ b)", "relative_intensity": 0, "raman_active": true, "kinetic_energy": "F 81%, O 17%"}, {"frequency_cm-1": 62, "symmetry": "A″ (∥ b)", "relative_intensity": 0, "raman_active": true, "kinetic_energy": "F 53%, O 34%"}, {"frequency_cm-1": 64, "symmetry": "A′ (⊥ b)", "relative_intensity": 0, "raman_active": true, "kinetic_energy": "F 61%, O 34%"}, {"frequency_cm-1": 67, "symmetry": "A″ (∥ b)", "relative_intensity": 0, "raman_active": true, "kinetic_energy": "F 76%"}, {"frequency_cm-1": 68, "symmetry": "A″ (∥ b)", "relative_intensity": 0, "raman_active": true, "kinetic_energy": "F 47%, V 38%"}, {"frequency_cm-1": 69, "symmetry": "A′ (⊥ b)", "relative_intensity": 0, "raman_active": true, "kinetic_energy": "F 48%, V 38%"}, {"frequency_cm-1": 71, "symmetry": "A″ (∥ b)", "relative_intensity": 0, "raman_active": true, "kinetic_energy": "F 56%, V 35%"}, {"frequency_cm-1": 72, "symmetry": "A′ (⊥ b)", "relative_intensity": 0, "raman_active": true, "kinetic_energy": "F 67%, V 30%"}, {"frequency_cm-1": 73, "symmetry": "A″ (∥ b)", "relative_intensity": 0, "raman_active": true, "kinetic_energy": "F 64%, V 28%"}, {"frequency_cm-1": 86, "symmetry": "A′ (⊥ b)", "relative_intensity": 0, "raman_active": true, "kinetic_energy": "F 56%, O 26%, V 18%"}, {"frequency_cm-1": 90, "symmetry": "A″ (∥ b)", "relative_intensity": 0, "raman_active": true, "kinetic_energy": "F 68%, O 19%"}, {"frequency_cm-1": 96, "symmetry": "A′ (⊥ b)", "relative_intensity": 0, "raman_active": true, "kinetic_energy": "F 81%"}, {"frequency_cm-1": 98, "symmetry": "A″ (∥ b)", "relative_intensity": 0, "raman_active": true, "kinetic_energy": "F 85%"}, {"frequency_cm-1": 108, "symmetry": "A″ (∥ b)", "relative_intensity": 0, "raman_active": true, "kinetic_energy": "F 83%, O 16%"}, {"frequency_cm-1": 109, "symmetry": "A′ (⊥ b)", "relative_intensity": 12, "raman_active": true, "kinetic_energy": "F 88%"}, {"frequency_cm-1": 171, "symmetry": "A′ (⊥ b)", "relative_intensity": 0, "raman_active": true, "kinetic_energy": "F 79%, V 20%"}, {"frequency_cm-1": 174, "symmetry": "A″ (∥ b)", "relative_intensity": 0, "raman_active": true, "kinetic_energy": "F 60%, V 39%"}, {"frequency_cm-1": 175, "symmetry": "A′ (⊥ b)", "relative_intensity": 0, "raman_active": true, "kinetic_energy": "F 68%, V 28%"}, {"frequency_cm-1": 178, "symmetry": "A″ (∥ b)", "relative_intensity": 0, "raman_active": true, "kinetic_energy": "V 51%, F 49%"}, {"frequency_cm-1": 181, "symmetry": "A′ (⊥ b)", "relative_intensity": 0, "raman_active": true, "kinetic_energy": "F 83%"}, {"frequency_cm-1": 182, "symmetry": "A″ (∥ b)", "relative_intensity": 0, "raman_active": true, "kinetic_energy": "F 84%"}, {"frequency_cm-1": 190, "symmetry": "A″ (∥ b)", "relative_intensity": 0, "raman_active": true, "kinetic_energy": "F 51%, V 41%"}, {"frequency_cm-1": 192, "symmetry": "A′ (⊥ b)", "relative_intensity": 1, "raman_active": true, "kinetic_energy": "F 87%"}, {"frequency_cm-1": 195, "symmetry": "A′ (⊥ b)", "relative_intensity": 0, "raman_active": true, "kinetic_energy": "F 75%, V 20%"}, {"frequency_cm-1": 202, "symmetry": "A′ (⊥ b)", "relative_intensity": 1, "raman_active": true, "kinetic_energy": "F 87%"}, {"frequency_cm-1": 207, "symmetry": "A″ (∥ b)", "relative_intensity": 0, "raman_active": true, "kinetic_energy": "F 91%"}, {"frequency_cm-1": 211, "symmetry": "A″ (∥ b)", "relative_intensity": 0, "raman_active": true, "kinetic_energy": "F 91%"}, {"frequency_cm-1": 215, "symmetry": "A′ (⊥ b)", "relative_intensity": 0, "raman_active": true, "kinetic_energy": "F 88%"}, {"frequency_cm-1": 218, "symmetry": "A″ (∥ b)", "relative_intensity": 0, "raman_active": true, "kinetic_energy": "F 90%"}, {"frequency_cm-1": 223, "symmetry": "A′ (⊥ b)", "relative_intensity": 0, "raman_active": true, "kinetic_energy": "F 84%"}, {"frequency_cm-1": 227, "symmetry": "A′ (⊥ b)", "relative_intensity": 2, "raman_active": true, "kinetic_energy": "F 85%"}, {"frequency_cm-1": 230, "symmetry": "A′ (⊥ b)", "relative_intensity": 6, "raman_active": true, "kinetic_energy": "F 80%"}, {"frequency_cm-1": 230, "symmetry": "A″ (∥ b)", "relative_intensity": 0, "raman_active": true, "kinetic_energy": "F 92%"}, {"frequency_cm-1": 234, "symmetry": "A′ (⊥ b)", "relative_intensity": 2, "raman_active": true, "kinetic_energy": "F 61%, V 33%"}, {"frequency_cm-1": 237, "symmetry": "A″ (∥ b)", "relative_intensity": 0, "raman_active": true, "kinetic_energy": "F 88%"}, {"frequency_cm-1": 242, "symmetry": "A′ (⊥ b)", "relative_intensity": 1, "raman_active": true, "kinetic_energy": "F 67%, V 29%"}, {"frequency_cm-1": 243, "symmetry": "A″ (∥ b)", "relative_intensity": 0, "raman_active": true, "kinetic_energy": "F 86%"}, {"frequency_cm-1": 250, "symmetry": "A″ (∥ b)", "relative_intensity": 0, "raman_active": true, "kinetic_energy": "F 92%"}, {"frequency_cm-1": 251, "symmetry": "A′ (⊥ b)", "relative_intensity": 0, "raman_active": true, "kinetic_energy": "F 68%, V 17%, O 15%"}, {"frequency_cm-1": 257, "symmetry": "A″ (∥ b)", "relative_intensity": 0, "raman_active": true, "kinetic_energy": "F 70%, V 16%"}, {"frequency_cm-1": 262, "symmetry": "A′ (⊥ b)", "relative_intensity": 0, "raman_active": true, "kinetic_energy": "F 80%, O 18%"}, {"frequency_cm-1": 266, "symmetry": "A″ (∥ b)", "relative_intensity": 0, "raman_active": true, "kinetic_energy": "F 92%"}, {"frequency_cm-1": 269, "symmetry": "A′ (⊥ b)", "relative_intensity": 5, "raman_active": true, "kinetic_energy": "F 61%, V 35%"}, {"frequency_cm-1": 270, "symmetry": "A″ (∥ b)", "relative_intensity": 0, "raman_active": true, "kinetic_energy": "F 57%, V 34%"}, {"frequency_cm-1": 299, "symmetry": "A″ (∥ b)", "relative_intensity": 2, "raman_active": true, "kinetic_energy": "F 90%"}, {"frequency_cm-1": 301, "symmetry": "A′ (⊥ b)", "relative_intensity": 5, "raman_active": true, "kinetic_energy": "F 61%, V 31%"}, {"frequency_cm-1": 308, "symmetry": "A′ (⊥ b)", "relative_intensity": 0, "raman_active": true, "kinetic_energy": "F 90%"}, {"frequency_cm-1": 313, "symmetry": "A″ (∥ b)", "relative_intensity": 1, "raman_active": true, "kinetic_energy": "F 90%"}, {"frequency_cm-1": 318, "symmetry": "A′ (⊥ b)", "relative_intensity": 11, "raman_active": true, "kinetic_energy": "F 36%, V 34%, O 30%"}, {"frequency_cm-1": 320, "symmetry": "A″ (∥ b)", "relative_intensity": 0, "raman_active": true, "kinetic_energy": "F 38%, O 32%, V 30%"}, {"frequency_cm-1": 321, "symmetry": "A′ (⊥ b)", "relative_intensity": 3, "raman_active": true, "kinetic_energy": "F 44%, V 34%, O 22%"}, {"frequency_cm-1": 324, "symmetry": "A″ (∥ b)", "relative_intensity": 0, "raman_active": true, "kinetic_energy": "F 94%"}, {"frequency_cm-1": 329, "symmetry": "A″ (∥ b)", "relative_intensity": 0, "raman_active": true, "kinetic_energy": "F 49%, V 38%"}, {"frequency_cm-1": 334, "symmetry": "A′ (⊥ b)", "relative_intensity": 4, "raman_active": true, "kinetic_energy": "O 56%, F 32%"}, {"frequency_cm-1": 362, "symmetry": "A′ (⊥ b)", "relative_intensity": 3, "raman_active": true, "kinetic_energy": "O 77%"}, {"frequency_cm-1": 364, "symmetry": "A″ (∥ b)", "relative_intensity": 0, "raman_active": true, "kinetic_energy": "O 74%"}, {"frequency_cm-1": 369, "symmetry": "A″ (∥ b)", "relative_intensity": 0, "raman_active": true, "kinetic_energy": "O 65%, F 33%"}, {"frequency_cm-1": 378, "symmetry": "A′ (⊥ b)", "relative_intensity": 0, "raman_active": true, "kinetic_energy": "O 60%, F 36%"}, {"frequency_cm-1": 380, "symmetry": "A″ (∥ b)", "relative_intensity": 0, "raman_active": true, "kinetic_energy": "O 64%, F 30%"}, {"frequency_cm-1": 393, "symmetry": "A′ (⊥ b)", "relative_intensity": 0, "raman_active": true, "kinetic_energy": "O 57%, F 22%, V 21%"}, {"frequency_cm-1": 396, "symmetry": "A′ (⊥ b)", "relative_intensity": 0, "raman_active": true, "kinetic_energy": "V 72%, O 17%"}, {"frequency_cm-1": 400, "symmetry": "A″ (∥ b)", "relative_intensity": 1, "raman_active": true, "kinetic_energy": "O 68%, F 25%"}, {"frequency_cm-1": 461, "symmetry": "A′ (⊥ b)", "relative_intensity": 26, "raman_active": true, "kinetic_energy": "F 91%"}, {"frequency_cm-1": 533, "symmetry": "A′ (⊥ b)", "relative_intensity": 0, "raman_active": true, "kinetic_energy": "F 94%"}, {"frequency_cm-1": 617, "symmetry": "A′ (⊥ b)", "relative_intensity": 25, "raman_active": true, "kinetic_energy": "F 75%, V 22%"}, {"frequency_cm-1": 619, "symmetry": "A′ (⊥ b)", "relative_intensity": 67, "raman_active": true, "kinetic_energy": "F 77%, V 21%"}, {"frequency_cm-1": 619, "symmetry": "A″ (∥ b)", "relative_intensity": 0, "raman_active": true, "kinetic_energy": "F 77%, V 21%"}, {"frequency_cm-1": 646, "symmetry": "A′ (⊥ b)", "relative_intensity": 35, "raman_active": true, "kinetic_energy": "F 77%, V 22%"}, {"frequency_cm-1": 654, "symmetry": "A″ (∥ b)", "relative_intensity": 0, "raman_active": true, "kinetic_energy": "F 74%, V 24%"}, {"frequency_cm-1": 679, "symmetry": "A′ (⊥ b)", "relative_intensity": 1, "raman_active": true, "kinetic_energy": "F 90%"}, {"frequency_cm-1": 680, "symmetry": "A″ (∥ b)", "relative_intensity": 0, "raman_active": true, "kinetic_energy": "F 85%"}, {"frequency_cm-1": 685, "symmetry": "A″ (∥ b)", "relative_intensity": 0, "raman_active": true, "kinetic_energy": "F 91%"}, {"frequency_cm-1": 685, "symmetry": "A′ (⊥ b)", "relative_intensity": 1, "raman_active": true, "kinetic_energy": "F 86%"}, {"frequency_cm-1": 686, "symmetry": "A′ (⊥ b)", "relative_intensity": 1, "raman_active": true, "kinetic_energy": "F 95%"}, {"frequency_cm-1": 694, "symmetry": "A′ (⊥ b)", "relative_intensity": 0, "raman_active": true, "kinetic_energy": "F 91%"}, {"frequency_cm-1": 728, "symmetry": "A″ (∥ b)", "relative_intensity": 100, "raman_active": true, "kinetic_energy": "F 60%, V 40%"}, {"frequency_cm-1": 760, "symmetry": "A′ (⊥ b)", "relative_intensity": 0, "raman_active": true, "kinetic_energy": "F 58%, V 42%"}, {"frequency_cm-1": 761, "symmetry": "A″ (∥ b)", "relative_intensity": 0, "raman_active": true, "kinetic_energy": "F 57%, V 42%"}, {"frequency_cm-1": 767, "symmetry": "A″ (∥ b)", "relative_intensity": 0, "raman_active": true, "kinetic_energy": "F 57%, V 43%"}, {"frequency_cm-1": 834, "symmetry": "A′ (⊥ b)", "relative_intensity": 0, "raman_active": true, "kinetic_energy": "F 54%, V 45%"}, {"frequency_cm-1": 843, "symmetry": "A″ (∥ b)", "relative_intensity": 0, "raman_active": true, "kinetic_energy": "F 54%, V 46%"}, {"frequency_cm-1": 988, "symmetry": "A′ (⊥ b)", "relative_intensity": 50, "raman_active": true, "kinetic_energy": "O 72%, V 27%", "motion": "stretches V–O"}, {"frequency_cm-1": 991, "symmetry": "A″ (∥ b)", "relative_intensity": 0, "raman_active": true, "kinetic_energy": "O 71%, V 27%", "motion": "stretches V–O"}, {"frequency_cm-1": 1011, "symmetry": "A′ (⊥ b)", "relative_intensity": 14, "raman_active": true, "kinetic_energy": "O 74%, V 24%", "motion": "stretches V–O"}, {"frequency_cm-1": 1038, "symmetry": "A″ (∥ b)", "relative_intensity": 0, "raman_active": true, "kinetic_energy": "O 78%, V 18%", "motion": "stretches V–O"}, {"frequency_cm-1": 1040, "symmetry": "A′ (⊥ b)", "relative_intensity": 32, "raman_active": true, "kinetic_energy": "O 78%, V 19%", "motion": "stretches V–O"}]}, "structure": {"cell": {"a": 5.469, "b": 23.8, "c": 5.479, "beta": 91.06}, "sites": [["V", "2a", 0, 0, 0], ["V", "2a", 0.4745, 0, 0.5254], ["V", "4b", 0.0445, 0.1667, 0.544], ["V", "4b", 0.4935, 0.1667, 0.0471], ["O", "2a", 0.269, 0, 0.7275], ["O", "4b", 0.2508, 0.1664, 0.7552], ["O", "4b", 0.2924, 0.1665, 0.2548], ["F", "2a", 0.2608, 0, 0.2423], ["F", "2a", 0.751, 0, 0.7349], ["F", "2a", 0.7695, 0, 0.2287], ["F", "4b", 0.0175, 0.2631, 0.962], ["F", "4b", 0.0215, 0.4035, 0.964], ["F", "4b", 0.0228, 0.072, 0.9634], ["F", "4b", 0.0236, 0.0964, 0.4597], ["F", "4b", 0.0238, 0.4292, 0.4678], ["F", "4b", 0.028, 0.2371, 0.4603], ["F", "4b", 0.2729, 0.3328, 0.2145], ["F", "4b", 0.2729, 0.333, 0.7098]], "relaxed_in": "r²SCAN+U+rVV10 (U = 1 eV on V)", "starting_structure": "a calculated one from the Materials Project"}, "ground_state": {"method": "r²SCAN+U+rVV10", "program": "dft", "energy_above_hull_meV_per_atom": 15, "magnetic_order": "antiferromagnetic"}, "notes_on_the_results": {"notes": ["The Born charges, as means over directions and each element's atoms, are 4.70 for V, −1.47 for O and −1.10 for F. A line's dipole needn't follow from the mean Born charges, since their principal values run from −3.70 to −0.38 for O and from −3.31 to −0.40 for F.", "The remaining notes are on the crystal's structure and ground state.", "The crystal's relaxation began in space group P1 with 30 atoms in the primitive cell, and ended within 0.03 Å of the higher symmetry of space group Cm."]}, "run_times": {"this_property": ["r²SCAN+U+rVV10 finite-difference Γ-point phonons with their ground state (60 atoms, 24 k-points, spin-polarised): 4.8 h on 16 vCPUs (Intel Xeon).", "r²SCAN+U+rVV10 single point with Berry-phase polarisation, 181 runs (60 atoms, 48 k-points, spin-polarised): 79 s to 9.1 min each on 16 vCPUs, summing to 10 h.", "HSE06 single point (60 atoms, 8 k-points, spin-polarised): 34 min on 16 vCPUs (Intel Xeon).", "HSE06 DFPT permittivity and Born charges with their ground state (60 atoms, 8 k-points, further k-points of its own for the field's response, spin-polarised): 65 min on 32 vCPUs (Intel Xeon).", "Together these used 281 vCPU-hours."]}}